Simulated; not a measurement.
{"formula": "MnS", "space_group": "F-43m", "property": "the optical frequencies, with the atoms that move in each", "method": {"name": "lattice dynamics at Γ, starting from the crystal as relaxed in PBE0", "program": "our DFT code", "run_in": "PBE0", "as_run": ["Our DFT code calculated the vibrations at Γ by perturbation theory in PBE0, for the relaxed crystal, in its magnetic order and averaged over that order's domains. The force constants come from a coarser k-mesh than usual, on which soft polar vibrations come out too soft."], "in_general": "The harmonic frequencies at the zone centre of the primitive cell are calculated in the ground state's own method and magnetic order, for a metal or an insulator. They leave out the longitudinal shift, anharmonicity and the rest of the zone, so they can't show that a crystal is stable. Against 15 or more crystals' measurements, r²SCAN's and HSE06's highest frequency was typically 2 or 3% off, more if soft. Our DFT code gives the force constants, or VASP the forces on displaced atoms, from which our own scripts take them. The scripts impose the crystal's symmetry and the acoustic sum rule, and find the modes."}, "notes": ["Our DFT code calculated the vibrations at Γ by perturbation theory in PBE0, for the relaxed crystal, in its magnetic order and averaged over that order's domains. The force constants come from a coarser k-mesh than usual, on which soft polar vibrations come out too soft."], "values": {"lowest_optical_vibration_at_Γ_in_cm⁻¹": 279, "highest_vibration_at_Γ_without_the_longitudinal_shift_in_cm⁻¹": 279}, "structure": {"cell": {"a": 5.613}, "sites": [["Mn", "4a", 0, 0, 0], ["S", "4c", 0.25, 0.25, 0.25]], "relaxed_in": "PBE0", "starting_structure": "a measured one from the Crystallography Open Database"}, "notes_on_the_results": {"notes": ["Optical vibrations at Γ in cm⁻¹: 279 (×3). Its kinetic energy is 63% S and 37% Mn. In a polar crystal these are the transverse frequencies.", "Each element's frequency in cm⁻¹, if one of its atoms moved in every primitive cell, all in step, with the other atoms held, as a root mean square over sites and directions: Mn 170 and S 222. That leaves out the forces between an atom and its own copies, the nearest 4.0 Å away, so an atom that moved alone could be far faster. The root mean square of all the frequencies at Γ, with the three acoustic ones as zero, is 198 cm⁻¹."]}, "run_times": {"this_calculation": ["Our DFT code, PBE0 DFPT Γ-point phonons with their ground state (8 atoms, 3×3×3 k-mesh, spin-polarised): 5.5 min on 16 vCPUs (Intel Xeon)."]}}